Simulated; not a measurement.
{"formula": "CaLu2O4", "space_group": "Pnma", "property": "point defect", "of": {"defect": "La on Ca's site"}, "method": {"name": "HSE06 supercell at one k-point, with the atoms held where r²SCAN left them after a search in PBEsol, and corrected for its size", "program": "VASP 6.6.1, with our DFT code for the band gap and the permittivities, and pydefect 0.10.1 for the correction", "known_error": "Twenty donors' levels were 0.13 eV from measured ones on average, but the eight deeper than 0.1 eV were 0.3 off and the worst 1.2."}, "notes": ["Charges from +1 to −1 were calculated, in a supercell of 84 atoms whose images lie 9.7 Å apart. There, at one mean-value k-point, away from Γ, VASP relaxed eleven defect structures with PBEsol, and then, with r²SCAN, the best at each charge that the defect held. A relaxation stops, often at its first step in the second functional, once it is predicted to gain under 4 meV more in the first or 8 meV in the second, and that gain is counted. One that runs out of steps may have up to 50 meV left. The size correction (after Kumagai and Oba) uses a static permittivity of 18 to 48 by axis.", "VASP then ran HSE06 on four of the defect's structures and on the perfect cell, with the atoms held. Those are the states that were stable in r²SCAN or might become so, with any other spin that lay lowest in PBEsol but that neither of the two could hold, and the hybrid hasn't tested any other charge. The valence-band top is the perfect cell's highest level, moved by r²SCAN's step from its k-point to the true top, and the gap of 5.3 eV is HSE06's by our DFT code.", "Only the nearest neighbours are listed, so longer bonds may be left out.", "The remaining notes are on the crystal's structure and ground state.", "The gap in r²SCAN is typically 20 to 30% too narrow, by our tests."], "caution": "Some of these results are doubtful; see the notes after them.", "structure": {"cell": {"a": 9.692, "b": 3.285, "c": 11.549}, "sites": [["Ca", "4c", 0.2454, 0.25, 0.1489], ["Lu", "4c", 0.0769, 0.25, 0.8895], ["Lu", "4c", 0.0786, 0.25, 0.3876], ["O", "4c", 0.0781, 0.25, 0.5801], ["O", "4c", 0.2866, 0.25, 0.8185], ["O", "4c", 0.3685, 0.25, 0.5214], ["O", "4c", 0.491, 0.25, 0.2858]], "relaxed_in": "r²SCAN", "starting_structure": "a measured one from the Crystallography Open Database"}, "values": {"host_band_gap_eV": 5.35, "stable_charges": null, "transition_levels": [{"charges": "+1/0", "above_valence_band_eV": null, "below_conduction_band_eV": null}, {"charges": "0/-1", "above_valence_band_eV": null, "below_conduction_band_eV": null}]}, "ground_state": {"method": "r²SCAN", "program": "our DFT code", "energy_above_hull_meV_per_atom": 32, "magnetic_order": "none"}, "notes_on_the_results": {"notes": ["The study in r²SCAN has these doubts. At a charge of 0 the electron settles on La, whose empty 4f levels r²SCAN puts too low, so that charge's energy and levels aren't settled. Whether a charge more negative than 0 is stable isn't known, since that turns on an energy that this method can't give. The hybrid ran only on its structures, so a level beside a charge of 0 isn't settled here either.", "As the Fermi level rises through the gap, the defect's charge seems to go from +1 to 0, then −1. (+1/0) isn't settled, and came out 4.96 eV above the valence-band top and 0.39 eV below the conduction-band bottom. (0/−1) isn't settled, and came out 5.20 eV above the valence-band top and 0.14 eV below the conduction-band bottom.", "Counting from the valence-band top, the study from r²SCAN's energies, in the same gap, has (+1/0) at 4.80 eV; (0/−1) unsettled at 5.14 eV. That study's energy at a charge of 0 isn't plain r²SCAN's, whose self-interaction tends to spread a carrier. The trapped electron's energy is taken from its orbital, as calculated in the same structure without that carrier. Not all of that study's levels are settled.", "At a charge of +1, it has 8 O at 2.48 to 2.71 Å, where Ca had 8 O at 2.47 to 2.86 Å. At a charge of 0, with one unpaired electron and 66% of the atoms' spin on one La and two Lu, it has 8 O at 2.50 to 2.68 Å, where Ca had 8 O at 2.47 to 2.86 Å. At a charge of −1, it has 8 O at 2.55 to 2.69 Å, where Ca had 8 O at 2.47 to 2.86 Å.", "With self-interaction taken out, the study in r²SCAN traps an electron 0.55 eV from the conduction-band bottom, at a charge of 0. Methods can differ by half an eV or more on such a carrier, even on one structure.", "Where La has a partly filled d or f shell, its levels are less sure, since its structures and spins come from semilocal functionals, and a hybrid too can misplace such a shell. At a charge of −1 the extra electrons spread widely from each of the search's usual starting structures that settled in PBEsol, whose conduction band lies too low. So four distorted starting structures were relaxed again at a k-point where that band lies 0.70 eV higher. The lowest structure that kept those electrons localised was relaxed in r²SCAN at the usual k-point, and kept them there too.", "HSE06 often makes so wide a gap too narrow, by a few tenths of an eV or, in the widest, by over 2 eV, so levels may lie further from one edge or both than is given, and one just inside the true gap may be missed."]}, "run_times": {"this_property": ["Our DFT code, r²SCAN single point (28 atoms, 24 k-points): 21 s on 4 vCPUs (Intel Xeon 6975P-C).", "Our DFT code, HSE06 single point (28 atoms, 12 k-points): 70 s on 16 vCPUs (Intel Xeon).", "Our DFT code, r²SCAN single point with band energies (28 atoms, 81 k-points, bands at 4 k-points): 30 s on 4 vCPUs (Intel Xeon 6975P-C).", "Our DFT code, r²SCAN DFPT Γ-point phonons, permittivity and Born charges with their ground state (28 atoms, 24 k-points, further k-points of its own for the field's response): 1.8 min on 16 vCPUs (AMD EPYC).", "pydefect, finite-size charge corrections, 21 runs: 2 to 5 s each on 4 vCPUs, summing to 69 s.", "Its runs, timed or not, include those on the perfect crystal, and the semilocal search for the defect's structures."]}}